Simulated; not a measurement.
{"formula": "YScTeSe", "space_group": "R3m", "property": "Bader charges", "method": {"name": "r²SCAN, with Bader's analysis of the density", "program": "our DFT code", "known_error": "In our tests on over 100 crystals, our DFT code's and VASP's mean charges of an element differed by 0.01 e in the median, and by about 0.3 e at most, in perchlorates, where our DFT code's match a calculation with all the electrons."}, "notes": ["A Bader charge is not an oxidation state: in a salt it's usually smaller, and in an alloy it also counts how the atoms share the space.", "Our own script averages the atoms' charges, and gives any maximum of the density on a bond between two like atoms of a non-metal or metalloid to those atoms.", "Electrons between the atoms, as in an electride, count as an atom's unless the density has a maximum there.", "The values leave out spin–orbit coupling."], "structure": {"cell": {"a": 3.999, "c": 21.386}, "sites": [["Y", "3a", 0, 0, 0], ["Sc", "3a", 0, 0, 0.1879], ["Te", "3a", 0, 0, 0.4298], ["Se", "3a", 0, 0, 0.5913]], "relaxed_in": "r²SCAN", "starting_structure": "a calculated one from the Alexandria database"}, "values": {"mean_charges_e": {"Y": 1.67, "Sc": 1.48, "Te": -1.41, "Se": -1.75}, "mean_basin_volumes_Å3": {"Y": 16.1, "Sc": 13.5, "Te": 38.0, "Se": 31.2}}, "ground_state": {"method": "r²SCAN", "program": "our DFT code", "energy_above_hull_meV_per_atom": 60, "magnetic_order": "none"}, "run_times": {"this_property": ["Our DFT code, r²SCAN single point with Bader charges (4 atoms, 2,704 k-points): 44 s on 4 vCPUs (AMD EPYC)."]}}